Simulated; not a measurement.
{"formula": "Ba3PtAl10O20", "space_group": "C2/m", "property": "Seebeck coefficient against doping and temperature", "of": {"carriers": "holes"}, "method": {"name": "Boltzmann equation at a constant relaxation time, on HSE06's bands with spin–orbit coupling, as our own script fitted them to its levels and r²SCAN's", "program": "The DFT code and BoltzTraP2 26.3.1", "known_error": "In our only tests with gaps over 1 eV in r²SCAN, on three oxides and TiCoSb, whose gaps reach 2.2 eV, it fell short of all 14 measured coefficients, typically by a third. Our checks add no k-points between the lines that a note describes, so a value can occasionally be off by several times what they show, above all where many bands cross near an edge, as in a supercell."}, "notes": ["Each mass is that of one parabolic band with as many holes and the same conductivity or Seebeck coefficient.", "While one sign of carrier conducts, the coefficient depends on how the relaxation time changes with energy, and not on its length. The second set of values has scattering in proportion to the density of states, which in doped crystals missed measurements by more, nearly always falling short, and sometimes had the wrong sign.", "The highest power factor is sought among the dopings of 10¹⁷ to 10²¹ per cm³ that give the coefficient the carriers' own sign, and leave the Fermi level within 0.5 eV of the gap.", "Doping only moves the Fermi level in the static crystal's bands, which is crude at 10²¹ per cm³. Phonon drag and polarons are left out, and whether the crystal can be so doped or so heated isn't calculated.", "The remaining notes are on the crystal's structure and ground state.", "In our tests on compounds of Rh, Ir, Pd, Pt or Au with oxygen or a halogen, the gap in r²SCAN was typically 30 to 50% narrower than HSE06's, which may itself be too wide."], "caution": "Some of these results are doubtful; see the notes after them.", "values": {"net_doping_per_cm3": [1e+18, 1e+19, 1e+20, 1e+21], "seebeck_coefficient_microvolt_per_K": {"300 K": [674, 476, 276, 65], "600 K": [702, 503, 303, 86], "900 K": [711, 512, 312, 94]}, "seebeck_coefficient_with_scattering_by_density_of_states_microvolt_per_K": {"300 K": [700, 502, 305, 90], "600 K": [724, 526, 325, 100], "900 K": [725, 526, 326, 102]}, "seebeck_coefficient_by_axis_microvolt_per_K": {"best conducting": {"300 K": [679, 480, 280, 66], "600 K": [704, 506, 305, 87], "900 K": [712, 514, 313, 95]}, "second": {"300 K": [600, 402, 200, null], "600 K": [null, null, null, null], "900 K": [null, null, null, null]}, "third": {"300 K": [599, 401, null, null], "600 K": [null, null, null, null], "900 K": [null, null, null, null]}}, "conductivity_over_relaxation_time_1e18_per_ohm_m_s": {"300 K": [0.0067, 0.067, 0.67, 6.0], "600 K": [0.006, 0.06, 0.59, 5.2], "900 K": [0.0051, 0.051, 0.51, 4.3]}, "conductivity_over_relaxation_time_by_axis_1e18_per_ohm_m_s": {"best conducting": {"300 K": [0.019, 0.19, 1.9, 18], "600 K": [0.017, 0.17, 1.7, 15], "900 K": [0.015, 0.15, 1.5, 13]}, "second": {"300 K": [0.00069, 0.0069, 0.062, null], "600 K": [null, null, null, null], "900 K": [null, null, null, null]}, "third": {"300 K": [0.00041, 0.0041, null, null], "600 K": [null, null, null, null], "900 K": [null, null, null, null]}}, "fermi_level_below_the_valence_band_top_eV": {"300 K": [-0.15, -0.09, -0.03, 0.07], "600 K": [-0.34, -0.22, -0.09, 0.07], "900 K": [-0.53, -0.35, -0.17, 0.05]}, "conductivity_mass_in_electron_masses": {"300 K": [4.2, 4.2, 4.2, 4.7], "600 K": [4.7, 4.7, 4.8, 5.4], "900 K": [5.5, 5.5, 5.6, 6.6]}, "seebeck_mass_in_electron_masses": {"300 K": [4.1, 4.0, 3.9, 2.2], "600 K": [2.5, 2.5, 2.4, 1.5], "900 K": [1.8, 1.8, 1.7, 1.1]}, "highest_power_factor_over_relaxation_time_1e10_W_per_m_K2_s": {"300 K": 6.3, "600 K": 7.3, "900 K": 6.8}, "doping_at_that_power_factor_per_cm3": {"300 K": 3e+20, "600 K": 3e+20, "900 K": 4e+20}, "seebeck_coefficient_at_that_power_factor_microvolt_per_K": {"300 K": 184, "600 K": 193, "900 K": 198}, "gap_of_these_bands_eV": 4.65}, "structure": {"cell": {"a": 15.602, "b": 11.342, "c": 5.053, "beta": 108.05}, "sites": [["Ba", "2a", 0, 0, 0], ["Ba", "4i", 0.2771, 0, 0.2565], ["Pt", "2b", 0, 0.5, 0], ["Al", "4h", 0, 0.3642, 0.5], ["Al", "8j", 0.1358, 0.2862, 0.1639], ["Al", "8j", 0.1471, 0.1399, 0.6602], ["O", "4i", 0.1068, 0, 0.5323], ["O", "4i", 0.4361, 0, 0.5933], ["O", "8j", 0.0702, 0.3741, 0.8804], ["O", "8j", 0.0856, 0.2549, 0.4328], ["O", "8j", 0.1382, 0.1515, 0.9976], ["O", "8j", 0.2385, 0.3562, 0.3082]], "relaxed_in": "r²SCAN", "starting_structure": "a guess, made by putting other elements into another crystal's structure, and relaxing or resizing it with learned potentials"}, "ground_state": {"method": "r²SCAN", "program": "dft", "energy_above_hull_meV_per_atom": 0, "magnetic_order": "none"}, "notes_on_the_results": {"notes": ["The bands are r²SCAN's, corrected by a fit to HSE06's own levels at 36 k-points. Near the edges the fit misses a point that is left out of it by about 1 meV, on average.", "The bands have a gap of 4.65 eV, against a gap of 3.22 eV in r²SCAN with spin–orbit coupling.", "Within 0.3 eV of their top, the valence bands have maxima at the zone-boundary point k = (0, 0, 0.5) (one valley). Here k is in the reciprocal axes of the conventional cell. Valleys with a barrier of under 15 meV between them count as one. Where two bands cross, the interpolation can make the crossing look like a valley.", "The sums count the calculated bands' states within 1.2 eV of the band edges, with BoltzTraP2's limit on the Fermi function's argument (fd._FD_XMAX) set to 60. For the second set, our script finds the mean squared velocity at each energy in bins of 0.005 meV, on up to eight randomly shifted k-meshes.", "BoltzTraP2 interpolated the bands from 605 k-points that symmetry leaves distinct, and misses further points near the edges by about 1 meV. The crystal's lattice planes lie up to 9.0 Å apart, so each k-point near a band edge was put on a line of 16 across the zone, at right angles to those planes. As a check, the sums were repeated with lines of half as many, with other random shifts. That changes the given tables of Seebeck coefficients and conductivities by 1% or less, with a coefficient's size taken as at least 86 μV/K and at most 500. The values along an axis are null wherever it conducts under 2% as well as the best, since the fit's errors of a few meV can exceed the bands' own dispersion along it.", "The values without an axis are for grains of all orientations side by side. In so low a symmetry the axes are the conductivity's principal ones, which are found anew at each doping and temperature. It can conduct under 5% as well along the second and along the third as it does at best, so the coefficient there is of little use."]}, "run_times": {"this_property": ["r²SCAN+SOC single point with band energies, 5 runs (34 atoms, 24 k-points): from 15 s (bands at 6 k-points) to 81 s (bands at 48 k-points) on 16 vCPUs, summing to 3.8 min.", "Gaussian-process model of a hybrid's correction to the bands, 3 runs: 1 to 2 s each on 4 vCPUs (AMD EPYC), summing to 4 s.", "HSE06+SOC single point with band energies, 4 runs (34 atoms, 12 k-points, light settings): from 1.7 min to 3.6 min (both of those: bands at 6 k-points) on 32 vCPUs (Intel Xeon), summing to 10 min.", "r²SCAN+SOC single point with band energies, 7 runs (34 atoms, 24 k-points): from 88 s (bands at 74 k-points) to 8.6 min (bands at 73 k-points) on 16 vCPUs (Intel Xeon), summing to 24 min.", "BoltzTraP2, band interpolation and Boltzmann transport, 2 runs (34 atoms, 7 bands): 11 s (245 irreducible k-points) and 13 s (605 irreducible k-points) on 4 vCPUs (AMD EPYC).", "BoltzTraP2, band interpolation and search for valleys (34 atoms, 7 bands, 98 irreducible k-points): 3 s on 4 vCPUs (AMD EPYC).", "Together these used 13 vCPU-hours."]}}